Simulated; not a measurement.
{"formula": "Ba5Ga2Bi", "space_group": "I4/mcm", "property": "relaxed structure and formation energy", "method": {"name": "r²SCAN", "program": "dft", "known_error": "On alloys and other crystals with few anions or none in our tests, it missed measured formation enthalpies by 0.05 eV per atom and volumes by 1.5% on average. Its competing phases and elements may have used any of our builds. Put on one zero, their energies agreed within 0.13 meV per atom in nine of ten, but about one magnetic run in fifty ended in another state."}, "notes": ["A learned potential took the relaxation's first steps, and DFT finished it. No distortion of lower symmetry was looked for, except any that an order of spins or orbitals brings, so the crystal may be unstable against one.", "The hull is built from a list of measured and predicted phases of these elements, in the same method. Most of those were relaxed by a learned potential and then loosely by DFT, which in a few left the potential's cell as it was.", "Without spin–orbit coupling, which lowers free atoms of Tl, Pb, Bi and Po, the cohesive energy is too high.", "The states at the Fermi level are averaged over about 0.1 eV.", "A label such as Ba1 counts that element's sites, in the structure's order.", "The formation energy is relative to bcc Ba, α-Ga and rhombohedral Bi.", "Our list of phases has no other structure of this formula, so none was compared."], "caution": "Some of these results are doubtful; see the notes after them.", "structure": {"cell": {"a": 9, "c": 16.402}, "sites": [["Ba", "4c", 0, 0, 0], ["Ba", "16l", 0.1771, 0.6771, 0.1419], ["Ga", "8h", 0.3983, 0.8983, 0], ["Bi", "4a", 0, 0, 0.25]], "relaxed_in": "r²SCAN", "before_relaxation": {"source": "a calculated one from the Alexandria database", "space_group": "I4/mcm", "cell": {"a": 9.015, "c": 16.612}, "sites": [["Ba", "4c", 0, 0, 0], ["Ba", "16l", 0.1762, 0.6762, 0.1419], ["Ga", "8h", 0.3958, 0.8958, 0], ["Bi", "4a", 0, 0, 0.25]]}}, "values": {"formation_energy_eV_per_atom": -0.638, "energy_above_hull_meV_per_atom": null, "cohesive_energy_eV_per_atom": 2.91, "band_gap_eV": 0.0, "states_at_fermi_level_per_eV_per_atom": 0.45, "unenhanced_sommerfeld_coefficient_mJ_per_K2_per_mol_of_atoms": 1.06, "density_g_per_cm3": 5.17, "volume_Å3_per_atom": 41.52, "magnetic_order": "ferromagnetic", "kind_of_order_is_decided_in_this_method": false, "net_moment_μB_per_formula_unit": 2.26, "formation_energy_with_spin_orbit_eV_per_atom": -0.631, "band_gap_with_spin_orbit_eV": 0.0, "states_at_fermi_level_with_spin_orbit_per_eV_per_atom": 0.44, "dimensions_of_bonding": 3, "is_polar": false, "nearest_neighbours_Å": {"Ga–Ga": 2.59, "Ba–Ga": 3.49, "Ba–Bi": 3.76}, "neighbours": {"Ba1": "4 Ga at 3.70 Å, 8 Ba at 4.05 Å and 2 Bi at 4.10 Å", "Ba2": "3 Ga (2 at 3.49 and 1 at 3.65 Å), 2 Bi at 3.76 Å and 4 Ba (1 at 4.00, 2 at 4.05 and 1 at 4.51 Å)", "Ga": "1 Ga at 2.59 Å and 8 Ba (4 at 3.49, 2 at 3.65 and 2 at 3.70 Å)", "Bi": "10 Ba (8 at 3.76 and 2 at 4.10 Å)"}, "lowest_mixture_of_other_formulas": null, "energy_above_that_mixture_meV_per_atom": null}, "notes_on_the_results": {"notes": ["The values with spin–orbit coupling rest on a further run, with no atom moved and the spins started along c. All the others leave it out. The coupling's change in the states at the Fermi level is only rough, above all near a band's edge, since its tetrahedra aren't corrected for the bands' curvature.", "The relaxed crystal is itself among the listed phases, one from Alexandria.", "The magnetic order is undecided, since the lowest states are too close to rank with confidence. DFT often gives a metal weak moments that the real one lacks, so this one's may not be real."]}, "run_times": {"relaxation_and_ground_state": ["The learned potential PET-MAD, first guess at the structure, which DFT may not use (16 atoms): 15 s on 4 vCPUs (AMD EPYC).", "r²SCAN single point, 8 runs: from 15 s (16 atoms, 75 k-points, light settings) to 1.7 min (16 atoms, 75 k-points, spin-polarised, light settings) on 4 vCPUs (Intel Xeon), summing to 7.3 min.", "r²SCAN single point, 2 runs (16 atoms, spin-polarised, light settings): 6 s (75 k-points) and 17 s (4×4×4 k-mesh) on 16 vCPUs.", "r²SCAN relaxation, 3 runs (16 atoms): from 4 s (147 k-points, 4 steps) to 5 s (75 k-points, spin-polarised, 7 steps) on one H100 GPU, summing to 13 s.", "r²SCAN relaxation (16 atoms, 75 k-points, 6 steps): 27 s on 4 vCPUs (Intel Xeon 6975P-C).", "r²SCAN single point with band energies (16 atoms, 147 k-points, bands at 61 k-points, spin-polarised): 1.8 min on 4 vCPUs (Intel Xeon 6975P-C).", "r²SCAN single point with density of states (16 atoms, 32 k-points, 256-point k-mesh for the density of states, spin-polarised): 70 s on 4 vCPUs (Intel Xeon 6975P-C).", "r²SCAN+SOC single point with density of states (16 atoms, 32 k-points, 256-point k-mesh for the density of states): 2.1 min on 4 vCPUs (AMD EPYC 9R45).", "Together these used 58 vCPU-minutes and 13 s of an H100."]}}